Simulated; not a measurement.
{"formula": "NbV2Au2", "space_group": "I4/mmm", "property": "altermagnetism and spin splitting", "method": {"name": "r²SCAN", "program": "dft", "known_error": "Its classing of a given order agreed with a second analysis for all 137 antiferromagnets in our tests, so it is as sure as the calculated order and structure."}, "notes": ["The values leave out spin–orbit coupling.", "The remaining notes are on the crystal's structure and ground state.", "r²SCAN can give a metal moments that are too large, or that the real one lacks, and can choose the wrong order.", "r²SCAN's large moments on V made several metals' volumes over 5% too large in our tests."], "structure": {"cell": {"a": 3.284, "c": 15.122}, "sites": [["Nb", "2a", 0, 0, 0], ["V", "4e", 0, 0, 0.4028], ["Au", "4e", 0, 0, 0.1952]], "relaxed_in": "r²SCAN", "starting_structure": "a calculated one from the Open Quantum Materials Database"}, "values": {"is_altermagnet": false, "largest_spin_moment_within_a_sphere_μB": 1.85}, "ground_state": {"method": "r²SCAN", "program": "dft", "energy_above_hull_meV_per_atom": 24, "magnetic_order": "antiferromagnetic"}, "notes_on_the_results": {"notes": ["In the calculated order, spins are opposed in all of the V–V pairs at 2.94 Å and in all at 3.28 Å. The real crystal's pattern can be another.", "It isn't an altermagnet, since a translation takes one spin's atoms to the other's, which makes the two spins' bands the same at every k-point. None of the orders that were searched is one."]}}